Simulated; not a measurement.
{"formula": "La3Zn2Si3", "space_group": "Cmcm", "property": "plasma frequency and Fermi velocity", "method": {"name": "r²SCAN", "program": "The DFT code and BoltzTraP2 26.3.1", "known_error": "In our tests on 28 metals, its plasma frequencies missed the measured ones by 13% in the median and were mostly too high, most of all in the magnets Fe and FeSn, at 1.7 and 2.6 times the measured."}, "notes": ["BoltzTraP2 interpolated the bands from 723 irreducible k-points. The sums over the Fermi surface are at 300 K, without spin–orbit coupling. The plasma frequency is Drude's, unscreened. All electrons are taken to have one mean free path λ, which isn't calculated. Correlations that make electrons heavier are left out."], "values": {"plasma_frequency_eV": 2.44, "rms_fermi_velocity_1e5_m_per_s": 2.73, "resistivity_times_mean_free_path_1e-16_ohm_m2": 24.3, "lowest_plasma_frequency_eV": 1.95, "highest_plasma_frequency_eV": 2.65, "resistivity_times_mean_free_path_along_best_axis_1e-16_ohm_m2": 20.4, "resistivity_times_mean_free_path_along_worst_axis_1e-16_ohm_m2": 35.8}, "structure": {"cell": {"a": 4.231, "b": 11.308, "c": 15.64}, "sites": [["La", "4c", 0, 0.0457, 0.25], ["La", "8f", 0, 0.3494, 0.0942], ["Zn", "8f", 0, 0.3613, 0.6167], ["Si", "4c", 0, 0.7647, 0.25], ["Si", "8f", 0, 0.0711, 0.0546]], "relaxed_in": "r²SCAN", "starting_structure": "a calculated one from the Alexandria database"}, "ground_state": {"method": "r²SCAN", "program": "dft", "energy_above_hull_meV_per_atom": 75, "magnetic_order": "none"}, "notes_on_the_results": {"notes": ["The plasma frequency is 2.65 eV along c, 2.64 along a and 1.95 along b, with a root mean square of 2.44. On their own k-mesh, these sums have 0.71 states per eV and atom at the Fermi level.", "The resistivity times λ is 20.4 × 10⁻¹⁶ Ω m² along c, 21.5 along a and 35.8 along b, with a harmonic mean of 24.3."]}, "run_times": {"this_property": ["r²SCAN single point with band energies, 7 runs (16 atoms, 180 k-points): from 10 s (bands at 50 k-points) to 53 s (bands at 320 k-points) on 16 vCPUs (AMD EPYC), summing to 4.0 min.", "BoltzTraP2, band interpolation and Boltzmann transport, 4 runs (16 atoms, 8 bands): from 2 s (50 irreducible k-points) to 4 s (723 irreducible k-points) on 4 vCPUs (Intel Xeon), summing to 10 s.", "Together these used 65 vCPU-minutes."]}}